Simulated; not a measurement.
{"formula": "MoRu7", "space_group": "P-6m2", "property": "surface energy and work function", "of": {"face": "(0 0 0 1)", "terminations": ["4 Ru, with MoRu3 at 2.15 Å beneath it as cut", "MoRu3, with 4 Ru at 2.15 Å beneath it as cut"]}, "method": {"name": "r²SCAN on a slab", "program": "dft", "known_error": "In our r²SCAN tests, work functions were 0.2 eV too low on average and up to 0.7 (37 faces of 16 crystals), and five elements' mean surface energies within 21% of measurement; compounds' are untested."}, "notes": ["The surface stress is rough: in our test on one face of a metal, it went from 0.8 to 1.9 N/m with the mesh and the thickness.", "The cut breaks 35.2 Ru–Ru (2.64 to 2.66 Å) and 11.7 Mo–Ru (2.67 Å) bonds per nm², for the two new faces together.", "The slab's two sides differ, so its energy and stress are their means, and any pair of numbers is in the order of the terminations.", "The slab is bare and stoichiometric. A learned potential (PET-OMat) chose its cut and starting positions, from which r²SCAN relaxed it, with its middle held. A reconstruction may have been missed, and no other thickness was tried."], "structure": {"cell": {"a": 5.436, "c": 4.293}, "sites": [["Mo", "1a", 0, 0, 0], ["Ru", "1d", "1/3", "2/3", 0.5], ["Ru", "3j", 0.497, 0.503, 0], ["Ru", "3k", 0.8311, 0.1689, 0.5]], "relaxed_in": "r²SCAN", "starting_structure": "an ordered model of a disordered alloy, made by putting other elements into a structure from the Materials Project or the Crystallography Open Database and relaxing it with the learned potential PET-OMat", "slab": {"atoms": 24, "thickness_A": 12.9, "surface_cell": {"a": 5.44, "b": 5.44, "gamma": 120.0}}}, "values": {"mean_surface_energy_J_per_m2": 2.73, "work_function_eV": [4.81, 4.86], "mean_tensile_surface_stress_averaged_over_directions_N_per_m": 2.7, "outer_atoms_move_out_from_slab_middle_A": [{"Ru": -0.1}, {"Mo": -0.11, "Ru": -0.07}]}, "ground_state": {"method": "r²SCAN", "program": "dft", "energy_above_hull_meV_per_atom": 0, "magnetic_order": "none"}, "run_times": {"this_property": ["The learned potential PET-OMat, first guess at the structure, which DFT may not use (8 atoms): 7 s on 4 vCPUs (AMD EPYC).", "The learned potential PET-OMat, screening and relaxations of candidate slabs, 3 runs (at most 112 atoms): from 37 s (1 face) to 1.8 min (12 faces) on 16 vCPUs (AMD EPYC), summing to 3.1 min.", "r²SCAN relaxation in a fixed cell, 4 runs (cell with vacuum): from 19 s (24 atoms, 49 k-points, 6 steps) to 66 s (32 atoms, 49 k-points, 6 steps) on 16 vCPUs (AMD EPYC), summing to 2.9 min.", "r²SCAN single point, 4 runs (cell with vacuum): from 21 s (24 atoms, 100 k-points) to 64 s (32 atoms, 100 k-points) on 16 vCPUs (AMD EPYC), summing to 2.9 min.", "r²SCAN single point, 3 runs (8 atoms): from 24 s (1,600 k-points) to 91 s (2,100 k-points) on 4 vCPUs (AMD EPYC), summing to 3.3 min.", "Together these used 2.6 vCPU-hours.", "These runs were for 4 cuts of its faces together."]}}